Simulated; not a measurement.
{"formula": "Ba2CaAl2As4", "space_group": "C2/m", "property": "band gap under pressure", "method": {"name": "r²SCAN+rVV10, from cells of slightly less and more volume with the shape and atoms relaxed, at 0 K", "program": "dft", "known_error": "In our tests of r²SCAN on nine mostly stiff crystals without moments, the gap's dE/d ln V was on average 1.0 eV from the measured one and its dE/dP 7 meV per GPa, though a soft crystal's error per GPa can be many times that."}, "caution": "The crystal's structure or ground state is in some doubt; see the notes after the results.", "structure": {"cell": {"a": 15.914, "b": 4.129, "c": 7.767, "beta": 109.65}, "sites": [["Ba", "4i", 0.1235, 0, 0.5445], ["Ca", "2a", 0, 0, 0], ["Al", "4i", 0.3296, 0, 0.0231], ["As", "4i", 0.2106, 0, 0.181], ["As", "4i", 0.475, 0, 0.2502]], "relaxed_in": "r²SCAN+rVV10", "starting_structure": "a calculated one from the Alexandria database"}, "values": {"gap_slope_with_pressure_meV_per_GPa": -41.0, "gap_slope_with_log_volume_eV": 1.93, "least_direct_gap_slope_with_log_volume_eV": 1.92, "hydrostatic_bulk_modulus_GPa": 47.1}, "ground_state": {"method": "r²SCAN+rVV10", "program": "dft", "energy_above_hull_meV_per_atom": 5, "band_gap_eV": 0.57, "magnetic_order": "none"}, "notes_on_the_results": {"notes": ["With 2% less and more volume (steps of 0.02 in ln V), and the shape and atoms relaxed, the pressure changes by +0.98 and −0.90 GPa, which is a bulk modulus of 47.1 GPa. Each 1% of volume changes a by 0.42%, b by 0.28% and c by 0.35%, and the angles too.", "The r²SCAN+rVV10 gap changes by −40 meV when squeezed and by +37 meV when stretched, so dE/d ln V is 1.93 eV and dE/dP is −41.0 meV per GPa.", "The least direct gap changes by −40 meV when squeezed and by +37 meV when stretched, so its dE/d ln V is 1.92 eV and its dE/dP is −40.8 meV per GPa.", "The remaining notes are on the crystal's structure and ground state.", "At its size, the gap in r²SCAN+rVV10 is typically 20 to 40% too narrow, by our tests, and can be under half the real one."]}, "run_times": {"this_property": ["r²SCAN+rVV10 relaxation in a fixed cell, 7 runs (9 atoms, 160 k-points): from 9 s (1 step) to 19 s (5 steps) on 16 vCPUs (AMD EPYC), summing to 1.8 min.", "r²SCAN+rVV10 single point with band energies, 3 runs (9 atoms, 96 k-points, bands at 45 k-points): 10 s each on 16 vCPUs (AMD EPYC), summing to 30 s.", "Together these used 36 vCPU-minutes."]}}